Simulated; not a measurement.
{"formula": "TaS2", "space_group": "R-3m", "property": "magnetic ground state among collinear orders", "method": {"name": "r²SCAN+rVV10", "program": "dft", "known_error": "On metals with no moment on V to Ni or in an f shell in our tests, it told rightly whether a magnet has a net moment or is an antiferromagnet in 4 of 7, gave moments to 7 of 18 that have no magnetic order, and made weak magnets' moments several times too large."}, "notes": ["The values leave out spin–orbit coupling."], "values": {"magnetic_order": "none", "kind_of_order_is_decided_in_this_method": true, "net_moment_μB_per_formula_unit": 0.0}, "structure": {"cell": {"a": 3.365, "c": 36.175}, "sites": [["Ta", "6c", 0, 0, 0.0824], ["S", "6c", 0, 0, 0.2088], ["S", "6c", 0, 0, 0.3738]], "relaxed_in": "r²SCAN+rVV10", "starting_structure": "a calculated one from the Materials Project"}, "ground_state": {"method": "r²SCAN+rVV10", "program": "dft", "energy_above_hull_meV_per_atom": 26}, "notes_on_the_results": {"notes": ["The crystal lies 26 meV per atom above another structure of this formula, a measured one (COD 9007815) in space group P6_3/mmc.", "No lower state came from starting with parallel or opposed spins."]}}